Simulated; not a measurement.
{"formula": "Ca4Bi2O9", "space_group": "P-3c1", "property": "band gap", "method": {"name": "HSE06, without phonons or spin–orbit coupling, but for the values that name the coupling", "program": "dft", "known_error": "In our tests on 150 semiconductors to which it gave 1 to 4 eV, HSE06 missed the measured gap by 0.3 eV on average, and was up to about 1 eV too narrow in ionic ones."}, "notes": ["The change that spin–orbit coupling makes to the gap is from HSE06 made self-consistent with it."], "structure": {"cell": {"a": 5.753, "c": 15.122}, "sites": [["Ca", "4d", "1/3", "2/3", 0.0227], ["Ca", "4d", "1/3", "2/3", 0.3075], ["Bi", "4c", 0, 0, 0.1451], ["O", "6f", 0.2689, 0, 0.25], ["O", "12g", 0.0387, 0.3432, 0.9125]], "relaxed_in": "r²SCAN", "starting_structure": "a calculated one from the Alexandria database"}, "values": {"band_gap_eV": 3.14, "gap_type": "indirect", "valence_top_at": "M", "conduction_bottom_at": "Γ", "least_direct_gap_eV": 3.21, "least_direct_gap_at": "Γ", "band_gap_with_spin_orbit_eV": 3.18, "least_direct_gap_with_spin_orbit_eV": 3.25}, "ground_state": {"method": "r²SCAN", "program": "dft", "energy_above_hull_meV_per_atom": 7, "band_gap_eV": 2.09, "band_gap_with_spin_orbit_eV": 2.12, "magnetic_order": "none"}, "notes_on_the_results": {"notes": ["The remaining notes are on the crystal's structure and ground state.", "The crystal lies 7 meV per atom above another structure of this formula, one built by analogy with a form of Ca₄Nb₂O₉, in space group P2_1/c."]}, "run_times": {"this_property": ["HSE06 single point (30 atoms, 36 k-points): 31 s on 16 vCPUs (AMD EPYC).", "HSE06 single point with band energies (30 atoms, 9 k-points, bands at 1 k-point): 18 s on 16 vCPUs (AMD EPYC).", "HSE06+SOC single point with band energies (30 atoms, 9 k-points, bands at 1 k-point): 86 s on 32 vCPUs (AMD EPYC).", "Together these used 59 vCPU-minutes."]}}